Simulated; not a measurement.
{"material": "amorphous SiO₂/largely crystalline HfO₂ with an oxide layer of 75% Gd and 25% Dy", "family": "dipole layers between amorphous silica and largely crystalline hafnia", "design": {"dopant": "Dy", "codopant": "Gd", "share": 75}, "added_cations_1e14_per_cm2": {"Dy": 1.81, "Gd": 5.44}, "method": "Learned potentials made this structure. NEP89 quenched the two films, and PET-MAD relaxed them, and then, with every mass set to 25 u, melted the middle of the stack at 5000 K, held it at 3200 K for 4.5 ps, cooled it to 1400 K in 9 ps and then to 100 K, and relaxed it. r²SCAN in VASP at 420 eV (PAW, Γ point, dipole correction) then relaxed it for up to 12 steps, towards 0.12 eV/Å. Atoms tagged 0 stayed where the potentials put them, and those tagged 2 moved as one body. A threshold shift is the vacuum step of a blank, which is the same stack with a layer of HfO₂, less this stack's. The learned potential is poor for open 4f shells, so it melted Y in place of Dy, and only the DFT relaxation tells the two apart. There Dy is trivalent, with its 4f electrons held in the core, so their levels are left out of the gap. The learned potential is poor for open 4f shells, so it melted Y in place of Gd, and only the DFT relaxation tells the two apart. There Gd is trivalent, with its 4f electrons held in the core, so their levels are left out of the gap. Our DFT code has no PAW file of Eu, Gd or Yb with 4f in the core, so VASP calculated these cells. The undoped ones are our DFT code's.", "check_against_measurements": "This method missed its check: for six elements, differences between mean shifts were 0.32 V off, where 0.25 was allowed and predicting no change gives 0.44. That supports a large change's direction, and not its size. The other quantities are unchecked. Measured with Dy alone, in other stacks: about −0.25 V from a 1 nm cap, of which an unknown share reached the interface (Van Elshocht et al., Journal of Vacuum Science and Technology B 27, 209, 2009). Measured with Gd alone, in other stacks: about −0.35 V from a cap of unknown dose, though +0.11 V without the gate's silicon overlayer (Caraveo-Frescas et al., Applied Physics Letters, 2012).", "limits": "There is no silicon channel, gate metal or fixed charge, and the layer was put at the interface by hand. The potentials have no explicit long-range electrostatics. PET-MAD's energies favour large dipoles more than r²SCAN's do, so it probably exaggerates differences between layers. The slab's free faces can set its gap. The melt's height is fixed by an assumed volume for each oxide, which the added thickness mostly repeats.", "note": "This is one small glass. Its step scatters from glass to glass by 0.6 to 1.2 V, depending on the layer, so only the mean of many is a prediction. A state's shares are of its weight inside VASP's PAW spheres, and another division would give other shares.", "caution": "Some of these results are doubtful; see the notes after them.", "zero_of_the_shifts": "The blank only adds HfO₂ to HfO₂, which should shift nothing, yet its vacuum step lies 0.26 ± 0.05 V from that of the stack with no layer, for an unknown cause. So the zero of these shifts is unsure by about that much, and those from the blank were mostly more negative than the measured ones.", "threshold_shift_of_all_cells_V": {"mean": -0.475, "standard_error": 0.069, "cells": 128, "mean_from_the_stack_with_no_layer": -0.21}, "r2SCAN": {"vacuum_step_hafnia_less_silica_eV": -0.295, "slab_gap_eV": 3.935, "highest_filled_state_shares": {"O": 0.91, "Si": 0.0, "Hf": 0.07, "Gd": 0.02, "Dy": 0.0}, "lowest_empty_state_shares": {"O": 0.32, "Si": 0.13, "Hf": 0.09, "Gd": 0.32, "Dy": 0.14}, "threshold_shift_V": -1.345, "largest_force_left_eV_per_angstrom": 0.518, "dopants": {"Dy": {"effective_coordination_number": 4.9, "oxygen_bond_angstrom": 2.204, "share_of_its_oxygens_on_Si": 0.56, "share_of_its_oxygens_on_Hf": 0.44}, "Gd": {"effective_coordination_number": 5.61, "oxygen_bond_angstrom": 2.318, "share_of_its_oxygens_on_Si": 0.45, "share_of_its_oxygens_on_Hf": 0.62}}, "Si_O_Si_bridges": 41, "oxygens_on_one_Si": 14, "O_O_bonds": 0}, "HSE06_on_that_structure": {"slab_gap_eV": 4.894}, "structure_from_the_learned_potentials": {"cell_angstrom": [10.5, 10.5, 29.0], "elements": "O O Si O Si O Si O O O O Si O Si O O Si O O O O O O Si O O O O Si O O O Si Si Si O O Si O O Si O Si O O Si Si O O Si O Si Si O Si Si O O O O O O O O O O O Si O O Si Si O O Hf Hf O O O Hf Hf O O O O Hf Hf O Hf O Hf Hf O O O O O O O Hf Hf O O O O O O O O O Hf Hf O O O Hf Hf O O Hf O Hf O O O O Hf O Hf Hf O Hf Hf O O O O O Hf O Hf O O O O Gd O Gd Gd O O Gd O Dy O Gd O O Dy O O O O Gd", "tags": "00001100111011010101000000110000100001011011001110101111010001100100101011122122111212212221211121221111211112211212122221222111222112221212122111111111111111111111", "positions_angstrom": [[2.664, 7.051, 7.4], [5.564, 3.476, 7.871], [6.219, 0.589, 6.901], [2.446, 10.055, 8.811], [5.021, 4.19, 11.791], [7.906, 8.837, 13.564], [6.163, 3.412, 6.371], [1.375, 8.033, 5.367], [7.256, 8.845, 16.334], [6.743, 6.829, 10.007], [9.077, 7.254, 15.36], [8.824, 4.387, 7.189], [5.081, 5.849, 11.722], [4.974, 10.194, 11.609], [7.292, 1.156, 8.013], [0.742, 5.432, 10.913], [5.41, 6.345, 5.877], [4.093, 7.167, 9.724], [6.736, 7.254, 5.568], [8.06, 10.032, 10.201], [0.376, 8.959, 7.619], [8.032, 5.595, 7.869], [9.531, 3.603, 8.429], [0.558, 3.048, 8.451], [3.46, 4.846, 8.45], [6.916, 9.828, 6.167], [6.568, 3.691, 12.133], [5.67, 0.454, 10.336], [0.179, 8.973, 6.02], [4.008, 6.889, 5.183], [3.392, 2.081, 8.472], [5.607, 4.732, 5.554], [0.326, 3.922, 11.348], [7.649, 8.38, 6.359], [3.836, 6.4, 8.327], [9.908, 4.815, 6.048], [5.872, 1.86, 5.904], [8.355, 8.737, 15.104], [5.21, 6.528, 7.476], [1.28, 7.817, 9.817], [7.913, 2.857, 11.774], [7.77, 8.082, 7.969], [5.358, 7.125, 10.782], [9.306, 6.852, 9.739], [9.162, 8.438, 5.721], [3.307, 0.58, 7.849], [7.924, 6.818, 8.919], [7.702, 2.147, 10.348], [9.226, 3.847, 11.561], [0.934, 4.253, 5.943], [1.161, 3.203, 12.506], [4.21, 3.451, 8.735], [7.193, 0.76, 9.678], [0.396, 10.236, 10.214], [1.027, 9.304, 9.069], [4.519, 0.943, 14.467], [0.987, 2.714, 5.321], [4.606, 3.528, 10.32], [1.383, 4.032, 7.472], [1.86, 5.415, 5.31], [4.829, 0.07, 7.597], [0.902, 2.954, 10.045], [8.349, 1.722, 12.892], [2.594, 0.757, 6.394], [7.766, 3.491, 6.389], [3.34, 10.22, 11.444], [0.278, 0.039, 5.514], [2.464, 6.873, 5.78], [5.304, 8.554, 11.574], [0.528, 1.597, 7.703], [0.136, 6.911, 10.606], [1.073, 1.298, 6.173], [2.037, 10.097, 16.842], [4.785, 10.282, 15.592], [3.845, 4.978, 19.571], [2.481, 8.709, 23.396], [1.01, 8.712, 22.002], [4.944, 4.909, 17.952], [8.981, 8.72, 21.795], [2.482, 1.707, 23.395], [3.85, 8.892, 19.709], [4.606, 6.939, 19.949], [1.935, 5.418, 19.058], [1.335, 10.46, 23.817], [10.075, 6.978, 20.108], [2.482, 5.205, 23.393], [10.398, 3.458, 22.28], [10.148, 8.732, 18.11], [7.735, 5.21, 23.38], [3.78, 6.958, 23.766], [5.144, 6.959, 22.29], [1.05, 10.282, 18.538], [3.778, 10.458, 23.771], [8.428, 3.693, 15.297], [4.755, 7.102, 15.852], [2.903, 1.105, 14.02], [8.981, 1.709, 21.798], [2.779, 3.063, 19.092], [1.013, 5.208, 21.997], [5.142, 10.459, 22.293], [1.09, 3.621, 18.217], [7.455, 5.4, 17.148], [5.107, 10.418, 20.243], [10.143, 3.47, 20.076], [3.727, 8.713, 21.81], [3.907, 3.816, 12.847], [7.533, 7.258, 19.243], [7.788, 10.449, 18.867], [7.353, 1.331, 16.25], [6.257, 8.71, 21.997], [5.146, 3.458, 22.29], [8.828, 1.741, 14.87], [10.136, 10.441, 20.175], [6.259, 1.707, 22.003], [5.041, 3.456, 20.253], [10.4, 6.96, 22.279], [8.802, 8.718, 19.627], [9.032, 6.962, 23.748], [6.589, 10.457, 23.815], [7.734, 8.711, 23.382], [8.985, 5.211, 21.795], [3.484, 8.497, 16.038], [1.334, 3.459, 23.817], [9.03, 10.462, 23.758], [3.731, 1.706, 21.809], [0.723, 10.272, 12.736], [0.914, 7.025, 18.333], [0.247, 1.939, 14.916], [7.736, 1.708, 23.386], [10.396, 10.462, 22.283], [3.779, 3.455, 23.766], [6.346, 10.433, 17.283], [4.168, 1.684, 19.651], [6.259, 5.21, 21.996], [6.59, 3.463, 23.811], [1.337, 6.957, 23.811], [2.01, 7.33, 16.78], [9.03, 3.461, 23.751], [9.024, 1.755, 19.554], [3.731, 5.205, 21.81], [9.022, 5.416, 16.075], [1.013, 1.71, 22.001], [6.591, 6.961, 23.81], [5.295, 1.568, 18.008], [2.697, 0.279, 19.53], [8.582, 5.217, 19.535], [1.7, 3.81, 16.418], [9.144, 9.63, 11.994], [1.746, 1.209, 11.507], [10.458, 7.724, 11.981], [0.111, 1.672, 18.209], [6.302, 3.284, 16.974], [4.799, 2.411, 15.129], [2.058, 8.572, 12.272], [1.966, 8.427, 19.31], [5.902, 6.917, 17.623], [2.501, 8.698, 14.283], [9.363, 10.091, 15.206], [1.076, 10.448, 14.949], [10.125, 5.295, 17.759], [7.801, 3.114, 18.782], [4.799, 8.958, 17.904], [5.274, 0.441, 13.037], [2.582, 3.232, 14.493]]}, "structure_after_r2SCAN": {"cell_angstrom": [10.5, 10.5, 29.0], "elements": "O O Si O Si O Si O O O O Si O Si O O Si O O O O O O Si O O O O Si O O O Si Si Si O O Si O O Si O Si O O Si Si O O Si O Si Si O Si Si O O O O O O O O O O O Si O O Si Si O O Hf Hf O O O Hf Hf O O O O Hf Hf O Hf O Hf Hf O O O O O O O Hf Hf O O O O O O O O O Hf Hf O O O Hf Hf O O Hf O Hf O O O O Hf O Hf Hf O Hf Hf O O O O O Hf O Hf O O O O Gd O Gd Gd O O Gd O Dy O Gd O O Dy O O O O Gd", "tags": "00001100111011010101000000110000100001011011001110101111010001100100101011122122111212212221211121221111211112211212122221222111222112221212122111111111111111111111", "positions_angstrom": [[2.664, 7.051, 7.4], [5.564, 3.476, 7.871], [6.219, 0.589, 6.901], [2.446, 10.055, 8.811], [5.067, 4.115, 11.787], [8.082, 8.43, 13.374], [6.163, 3.412, 6.371], [1.375, 8.033, 5.367], [7.679, 8.73, 16.131], [6.769, 6.751, 9.983], [9.583, 7.088, 15.184], [8.824, 4.387, 7.189], [5.135, 5.772, 11.717], [5.118, 10.148, 11.499], [7.292, 1.156, 8.013], [0.785, 5.393, 10.807], [5.41, 6.345, 5.877], [4.109, 7.124, 9.754], [6.736, 7.254, 5.568], [8.162, 10.025, 10.192], [0.376, 8.959, 7.619], [8.032, 5.595, 7.869], [9.531, 3.603, 8.429], [0.558, 3.048, 8.451], [3.46, 4.846, 8.45], [6.916, 9.828, 6.167], [6.61, 3.594, 12.133], [5.764, 0.393, 10.209], [0.179, 8.973, 6.02], [4.008, 6.889, 5.183], [3.392, 2.081, 8.472], [5.607, 4.732, 5.554], [0.352, 3.908, 11.302], [7.649, 8.38, 6.359], [3.836, 6.4, 8.327], [9.908, 4.815, 6.048], [5.872, 1.86, 5.904], [8.691, 8.478, 14.858], [5.21, 6.528, 7.476], [1.308, 7.812, 9.742], [7.981, 2.82, 11.717], [7.77, 8.082, 7.969], [5.415, 7.052, 10.789], [9.336, 6.878, 9.749], [9.162, 8.438, 5.721], [3.307, 0.58, 7.849], [7.959, 6.819, 8.918], [7.753, 2.154, 10.28], [9.252, 3.868, 11.525], [0.934, 4.253, 5.943], [1.188, 3.189, 12.459], [4.21, 3.451, 8.735], [7.291, 0.735, 9.644], [0.376, 10.269, 10.145], [1.02, 9.31, 9.05], [4.788, 0.94, 14.303], [0.987, 2.714, 5.321], [4.641, 3.49, 10.305], [1.383, 4.032, 7.472], [1.86, 5.415, 5.31], [4.829, 0.07, 7.597], [0.918, 2.931, 10.021], [8.546, 1.635, 12.73], [2.594, 0.757, 6.394], [7.766, 3.491, 6.389], [3.499, 10.181, 11.32], [0.278, 0.039, 5.514], [2.464, 6.873, 5.78], [5.376, 8.496, 11.542], [0.528, 1.597, 7.703], [0.2, 6.893, 10.575], [1.073, 1.298, 6.173], [2.48, 10.07, 16.564], [5.168, 10.252, 15.367], [4.251, 5.027, 19.176], [2.877, 8.734, 23.01], [1.407, 8.737, 21.616], [5.36, 4.925, 17.577], [9.377, 8.745, 21.409], [2.879, 1.732, 23.009], [4.262, 8.895, 19.36], [5.003, 6.935, 19.593], [2.336, 5.411, 18.71], [1.731, 10.485, 23.43], [10.489, 7.076, 19.789], [2.878, 5.23, 23.007], [10.795, 3.483, 21.894], [10.583, 8.773, 17.739], [8.132, 5.235, 22.994], [4.176, 6.983, 23.38], [5.541, 6.984, 21.904], [1.474, 10.302, 18.234], [4.175, 10.483, 23.385], [8.861, 3.549, 15.017], [5.17, 7.081, 15.44], [3.159, 1.033, 13.912], [9.378, 1.734, 21.412], [3.138, 3.049, 18.481], [1.41, 5.233, 21.611], [5.539, 10.484, 21.906], [1.32, 3.694, 17.995], [8.003, 5.261, 16.828], [5.495, 10.449, 19.854], [10.583, 3.476, 19.694], [4.124, 8.738, 21.424], [3.909, 3.735, 12.795], [7.928, 7.319, 18.907], [8.221, 10.48, 18.547], [7.735, 1.207, 15.942], [6.653, 8.735, 21.61], [5.542, 3.483, 21.903], [9.19, 1.647, 14.651], [10.548, 10.443, 19.818], [6.655, 1.732, 21.617], [5.358, 3.474, 19.868], [10.796, 6.984, 21.892], [9.241, 8.72, 19.281], [9.428, 6.987, 23.362], [6.985, 10.482, 23.428], [8.13, 8.736, 22.995], [9.381, 5.236, 21.409], [3.919, 8.451, 15.747], [1.731, 3.484, 23.43], [9.426, 10.487, 23.372], [4.127, 1.731, 21.423], [1.037, 10.124, 12.559], [1.31, 7.063, 18.037], [0.634, 1.711, 14.727], [8.133, 1.733, 23.0], [10.793, 10.487, 21.897], [4.175, 3.48, 23.379], [6.71, 10.38, 17.032], [4.508, 1.716, 19.253], [6.655, 5.235, 21.609], [6.986, 3.488, 23.425], [1.734, 6.982, 23.425], [2.44, 7.283, 16.482], [9.426, 3.486, 23.365], [9.393, 1.7, 19.198], [4.127, 5.23, 21.423], [9.689, 5.2, 15.821], [1.409, 1.735, 21.615], [6.987, 6.986, 23.423], [5.703, 1.526, 17.68], [3.099, 0.284, 19.225], [8.847, 5.238, 19.202], [1.192, 4.079, 16.017], [9.295, 9.596, 12.005], [1.904, 1.162, 11.386], [10.66, 7.663, 11.97], [0.484, 1.666, 17.869], [6.695, 3.27, 16.565], [5.128, 2.388, 14.941], [2.344, 8.43, 12.059], [2.378, 8.448, 18.988], [6.445, 6.873, 17.153], [2.893, 8.618, 14.023], [9.631, 9.9, 14.711], [1.368, 10.188, 14.738], [10.46, 5.438, 17.689], [8.195, 3.055, 18.464], [5.217, 8.887, 17.567], [5.508, 0.449, 12.859], [2.518, 3.118, 14.388]]}, "notes_on_the_results": {"known_limit": "Where our DFT code holds a lanthanide's 4f shell in the core, it uses pslibrary's PAW files with an added f projector. That projector was set by agreement with VASP, so a repeat in VASP isn't wholly independent. "}, "run_times": ["melt and quench of 2 cells with the learned potential PET-MAD, 64 runs (164 atoms): 1,963 to 4,196 s each on 4 vCPUs (AMD EPYC, Intel Xeon).", "r²SCAN relaxation in VASP, 128 runs (164 atoms): 984 to 3,728 s each on 16 vCPUs (AMD EPYC, Intel Xeon).", "HSE06 single point in VASP, 4 runs (164 atoms): 1,331 to 1,927 s each on 16 vCPUs (AMD EPYC, Intel Xeon)."]}